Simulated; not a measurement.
{"formula": "NaLaP2O7", "space_group": "Pnma", "property": "electronic permittivity and Born charges", "method": {"name": "HSE06 perturbation theory, with the ions held, on the structure from r²SCAN", "program": "dft", "known_error": "In our tests of HSE06 on 19 crystals without moments, the electronic permittivity was typically 2% from the measured one, and at worst 35% too low."}, "notes": ["The indices and the reflectance, at normal incidence, hold well below the gap and above the vibrations, and the polarisability is by Clausius and Mossotti's relation. A single permittivity is a mean over directions, and the single index and the reflectance follow from the mean electronic permittivity. The principal indices are listed lowest first, and the birefringence is their spread.", "Tensors have x along a and y in the plane of a and b, and a Born tensor is that of the atom at its site's listed position, with a row for each direction of the field. An element's sites are numbered in the structure's order.", "The remaining notes are on the crystal's structure and ground state.", "The gap in r²SCAN is typically 20 to 30% too narrow, by our tests."], "caution": "Some of these results are doubtful; see the notes after them.", "structure": {"cell": {"a": 8.654, "b": 5.324, "c": 12.733}, "sites": [["Na", "4c", 0.1203, 0.25, 0.0792], ["La", "4c", 0.1803, 0.25, 0.764], ["P", "4c", 0.0176, 0.25, 0.3194], ["P", "4c", 0.2681, 0.25, 0.4673], ["O", "4c", 0.0866, 0.25, 0.4362], ["O", "4c", 0.2697, 0.25, 0.5856], ["O", "4c", 0.3439, 0.25, 0.1746], ["O", "8d", 0.0735, 0.0094, 0.2659], ["O", "8d", 0.1583, 0.5148, 0.9216]], "relaxed_in": "r²SCAN", "starting_structure": "a calculated one from the Materials Project"}, "values": {"electronic_permittivity": 2.68, "refractive_index": 1.64, "principal_refractive_indices": [1.621, 1.638, 1.654], "birefringence": 0.034, "reflectance_below_the_gap": 0.058, "electronic_polarisability_Å3_per_formula_unit": 12.6, "electronic_permittivity_tensor": [[2.63, 0, 0], [0, 2.74, 0], [0, 0, 2.68]], "born_charges_e": [{"site": "Na", "mean": 1.15, "tensor": [[1.19, 0, 0], [0, 1.09, 0], [-0.05, 0, 1.17]]}, {"site": "La", "mean": 4.21, "tensor": [[3.94, 0, 0.25], [0, 4.47, 0], [-0.1, 0, 4.2]]}, {"site": "P1", "mean": 3.35, "tensor": [[3.28, 0, 0.54], [0, 3.68, 0], [0.2, 0, 3.09]]}, {"site": "P2", "mean": 3.62, "tensor": [[3.22, 0, -0.14], [0, 3.53, 0], [0.21, 0, 4.12]]}, {"site": "O1", "mean": -1.67, "tensor": [[-2.09, 0, -0.9], [0, -0.95, 0], [-0.92, 0, -1.97]]}, {"site": "O2", "mean": -1.89, "tensor": [[-1.09, 0, 0.22], [0, -1.19, 0], [0.36, 0, -3.4]]}, {"site": "O3", "mean": -1.61, "tensor": [[-2.08, 0, 0.04], [0, -1.66, 0], [-0.01, 0, -1.1]]}, {"site": "O4", "mean": -1.81, "tensor": [[-1.94, 0.2, -0.03], [0.37, -2.32, -0.45], [0.09, -0.47, -1.18]]}, {"site": "O5", "mean": -1.76, "tensor": [[-1.24, -0.37, -0.22], [-0.31, -2.17, -0.74], [-0.08, -0.66, -1.88]]}]}, "ground_state": {"method": "r²SCAN", "program": "dft", "energy_above_hull_meV_per_atom": 0, "magnetic_order": "none"}, "notes_on_the_results": {"notes": ["The structure's stability wasn't tested in HSE06. In r²SCAN a vibration at Γ is imaginary, at 49i cm⁻¹."]}, "run_times": {"this_property": ["HSE06 single point (44 atoms, 6 k-points): 24 s on 16 vCPUs (Intel Xeon).", "HSE06 DFPT permittivity and Born charges with their ground state (44 atoms, 6 k-points, further k-points of its own for the field's response): 2.0 min on 32 vCPUs (Intel Xeon).", "Together these used 71 vCPU-minutes."]}}